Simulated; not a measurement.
{"formula": "C12H17ClN2OS", "space_group": "P-1", "property": "relaxed structure and formation energy", "method": {"name": "r²SCAN+rVV10", "program": "dft", "known_error": "On molecular and organic crystals with hydrogen in our tests, none with a Hubbard U, it put 14 formation energies 0.1 eV per atom below their measured enthalpies, and made volumes 5% too small, on average. Its competing phases and elements may have used any of our builds. Put on one zero, their energies agreed within 0.13 meV per atom in nine of ten, but about one magnetic run in fifty ended in another state."}, "notes": ["The hull is built from a list of measured and predicted phases of these elements, in the same method. Most of those were relaxed by a learned potential and then loosely by DFT, which in a few left the potential's cell as it was.", "The formation energy leaves out zero-point energy, which matters with so much hydrogen, and in our tests those of compounds rich in N–H bonds lay 0.06 to 0.19 eV per atom below their measured enthalpies.", "The cohesive energy is relative to free atoms, and not to free molecules.", "An organic compound can lie far above the hull and still keep, since its bonds change only over high barriers.", "The groups are judged by their atoms' distances, and leave out bonds to metals.", "A label such as C1 counts that element's sites, in the structure's order.", "The formation energy is relative to graphite, H₂ molecules, O₂ molecules, N₂ molecules, orthorhombic S₈ and Cl₂ molecules.", "Our list of phases has no other structure of this formula, so none was compared.", "In a crystal of molecules, the gap in r²SCAN+rVV10 was typically 35 to 45% narrower than by G₀W₀ in our tests."], "structure": {"cell": {"a": 6.782, "b": 7.869, "c": 12.895, "alpha": 73.83, "beta": 85.57, "gamma": 71.75}, "sites": [["C", "2i", 0.1004, 0.2373, 0.4629], ["C", "2i", 0.0936, 0.4654, 0.7105], ["C", "2i", 0.2315, 0.9579, 0.7497], ["C", "2i", 0.2789, 0.3072, 0.4117], ["C", "2i", 0.2512, 0.0944, 0.0485], ["C", "2i", 0.2444, 0.0047, 0.8534], ["C", "2i", 0.2424, 0.1828, 0.8544], ["C", "2i", 0.2464, 0.229, 0.9514], ["C", "2i", 0.2548, 0.8723, 0.9515], ["C", "2i", 0.2587, 0.9159, 0.0484], ["C", "2i", 0.2724, 0.348, 0.2898], ["C", "2i", 0.2555, 0.4167, 0.9512], ["H", "2i", 0.0846, 0.2336, 0.5481], ["H", "2i", 0.1199, 0.6155, 0.1887], ["H", "2i", 0.1204, 0.099, 0.454], ["H", "2i", 0.0795, 0.0345, 0.7108], ["H", "2i", 0.1167, 0.5277, 0.9145], ["H", "2i", 0.278, 0.4319, 0.4337], ["H", "2i", 0.2569, 0.1261, 0.1246], ["H", "2i", 0.2581, 0.7332, 0.9534], ["H", "2i", 0.282, 0.8184, 0.2065], ["H", "2i", 0.2708, 0.2244, 0.2669], ["H", "2i", 0.2498, 0.8104, 0.7646], ["H", "2i", 0.2709, 0.4236, 0.0335], ["H", "2i", 0.3501, -0.0075, 0.6927], ["H", "2i", 0.4074, 0.3881, 0.2536], ["H", "2i", 0.4236, 0.1995, 0.4434], ["H", "2i", 0.3894, 0.445, 0.9051], ["H", "2i", 0.3822, 0.2842, 0.708], ["O", "2i", 0.2722, 0.778, 0.1407], ["N", "2i", 0.0912, 0.5046, 0.2443], ["N", "2i", 0.2502, 0.315, 0.7537], ["S", "2i", 0.155, 0.6154, 0.5954], ["Cl", "2i", 0.3225, 0.8348, 0.3544]], "relaxed_in": "r²SCAN+rVV10", "before_relaxation": {"source": "a measured one from the Crystallography Open Database", "space_group": "P-1", "cell": {"a": 6.996, "b": 7.942, "c": 13.086, "alpha": 73.39, "beta": 84.16, "gamma": 70.84}, "sites": [["C", "2i", 0.0788, 0.2279, 0.4527], ["C", "2i", 0.109, 0.4663, 0.712], ["C", "2i", 0.2452, 0.9714, 0.7449], ["C", "2i", 0.2503, 0.3064, 0.4103], ["C", "2i", 0.2508, 0.091, 0.0458], ["C", "2i", 0.2519, 0.0122, 0.8499], ["C", "2i", 0.2529, 0.1859, 0.8543], ["C", "2i", 0.2532, 0.227, 0.9513], ["C", "2i", 0.2535, 0.8785, 0.9456], ["C", "2i", 0.253, 0.9171, 0.0425], ["C", "2i", 0.2561, 0.3591, 0.2897], ["C", "2i", 0.2622, 0.4128, 0.9539], ["H", "2i", 0.0769, 0.1986, 0.5299], ["H", "2i", 0.0868, 0.5909, 0.1849], ["H", "2i", 0.1043, 0.1135, 0.4331], ["H", "2i", 0.1153, 0.0405, 0.7128], ["H", "2i", 0.1429, 0.5079, 0.9217], ["H", "2i", 0.2327, 0.4147, 0.4351], ["H", "2i", 0.2476, 0.1167, 0.1111], ["H", "2i", 0.2549, 0.7615, 0.9447], ["H", "2i", 0.2631, 0.813, 0.1866], ["H", "2i", 0.2671, 0.2522, 0.2651], ["H", "2i", 0.2669, 0.8415, 0.7568], ["H", "2i", 0.2698, 0.4139, 0.0266], ["H", "2i", 0.349, 0.0062, 0.6983], ["H", "2i", 0.3745, 0.3976, 0.2646], ["H", "2i", 0.3779, 0.2151, 0.4375], ["H", "2i", 0.3797, 0.4348, 0.9153], ["H", "2i", 0.3829, 0.3084, 0.7227], ["O", "2i", 0.2567, 0.7772, 0.1329], ["N", "2i", 0.0734, 0.5101, 0.245], ["N", "2i", 0.265, 0.3218, 0.7559], ["S", "2i", 0.169, 0.6156, 0.597], ["Cl", "2i", 0.3102, 0.827, 0.3451]]}}, "values": {"formation_energy_eV_per_atom": -0.205, "energy_above_hull_meV_per_atom": 142, "cohesive_energy_eV_per_atom": 4.59, "band_gap_eV": 3.66, "gap_is_direct": false, "least_direct_gap_eV": 3.68, "density_g_per_cm3": 1.44, "volume_Å3_per_atom": 9.23, "magnetic_order": "none", "covalent_groups_of_non_metals_per_formula_unit": {"C12H17N2OS": 1}, "dimensions_of_bonding": 0, "is_polar": false, "nearest_neighbours_Å": {"H–O": 1.0, "H–N": 1.02, "C–H": 1.08, "C–N": 1.32, "C–O": 1.36, "C–C": 1.39, "C–S": 1.73, "H–Cl": 1.99}, "neighbours": {"C1": "2 H at 1.09 Å (109° apart), 1 C at 1.52 Å and 1 S at 1.83 Å (C–C–S 114°)", "C2": "2 N at 1.32 and 1.33 Å (121° apart) and 1 S at 1.73 Å", "C3 and C12": "3 H at 1.09 to 1.10 Å and 1 C at 1.50 Å", "C4": "2 H at 1.09 Å (107° apart) and 2 C at 1.52 Å (C–C–C 111°)", "C5 and C9": "1 H at 1.08 Å and 2 C at 1.39 Å (C–C–C 120 to 121°)", "C6 and C8": "3 C at 1.39 to 1.50 Å", "C7": "2 C at 1.40 Å and 1 N at 1.43 Å", "C10": "1 O at 1.36 Å and 2 C at 1.39 Å", "C11": "2 H at 1.09 and 1.10 Å (109° apart), 1 N at 1.46 Å and 1 C at 1.52 Å (N–C–C 111°)", "H1, H3, H4, H5, H6, H7, H8, H10, H11, H12, H13, H14, H15 and H16": "1 C at 1.08 to 1.10 Å", "H2": "1 N at 1.02 Å, facing 1 O at 1.84 Å (N–H···O 151°)", "H9": "1 O at 1.00 Å, facing 1 Cl at 1.99 Å (O–H···Cl 166°)", "H17": "1 N at 1.03 Å, facing 1 Cl at 2.13 Å (N–H···Cl 167°)", "O": "1 H at 1.00 Å and 1 C at 1.36 Å", "N1 and N2": "1 H at 1.02 to 1.03 Å and 2 C at 1.32 to 1.46 Å (C–N–C 124 to 125°)", "S": "2 C at 1.73 and 1.83 Å (103° apart)", "Cl": "1 H at 1.99 Å"}, "lowest_mixture_of_other_formulas": [{"formula": "C", "share_of_atoms": 0.301}, {"formula": "CH4", "space_group": "I-43m", "share_of_atoms": 0.257, "formation_energy_eV_per_atom": -0.258, "structure_is_from": "the Materials Project"}, {"formula": "NH4Cl", "space_group": "P-43m", "share_of_atoms": 0.176, "formation_energy_eV_per_atom": -0.706, "structure_is_from": "the Materials Project"}, {"formula": "(NH4)2S", "space_group": "Fm-3m", "share_of_atoms": 0.121, "formation_energy_eV_per_atom": -0.377, "structure_is_from": "OQMD"}, {"formula": "H2O", "space_group": "R-3", "share_of_atoms": 0.088, "formation_energy_eV_per_atom": -1.067, "structure_is_from": "the Materials Project"}, {"formula": "(NH4)2S5", "space_group": "P2_1/c", "share_of_atoms": 0.055, "formation_energy_eV_per_atom": -0.3, "structure_is_from": "the Materials Project"}], "energy_above_that_mixture_meV_per_atom": 142}, "measured": ["Measured at 90 K: a = 6.996 Å, b = 7.942 Å, c = 13.086 Å, α = 73.39°, β = 84.16° and γ = 70.84° (Gutierrez et al., Acta Crystallographica C, 2010; COD 2017885). The relaxed volume is 4.6% smaller. In the measured cell, the relaxed fractional coordinates put every atom but H within 0.26 Å of its measured place, and every H within 0.44 Å. A measured place of H is often rough, above all where it was found with X-rays, which hardly see H and put it too near the atom that it is bonded to."], "notes_on_the_results": {"notes": ["DFT reaches this structure both by itself and after a learned potential has taken the relaxation's first steps. No distortion of lower symmetry was looked for, except any that an order of spins or orbitals brings, so the crystal may be unstable against one.", "The strongest bonds, judged by their lengths, form separate C₁₂H₁₇ON₂S groups and single Cl atoms, and the shortest contact between those is H–O at 1.84 Å. That joins two of one kind of part, and not parts of different kinds. Between atoms other than H it is O–N at 2.78 Å.", "No moments survive from a start with parallel spins.", "The band gap is indirect, from a point near k = (−0.27, 0.35, 0.29) to the zone-boundary point k = (0, 0.5, 0). The least direct gap lies at the zone-boundary point k = (0, 0.5, 0). Here k is in the reciprocal axes of the conventional cell."]}, "run_times": {"relaxation_and_ground_state": ["The learned potential PET-MAD, first guess at the structure, which DFT may not use (68 atoms): 75 s on 4 vCPUs (AMD EPYC).", "r²SCAN+rVV10 single point, 2 runs (68 atoms, 18 k-points, spin-polarised): 10 s each on 16 vCPUs (AMD EPYC).", "r²SCAN+rVV10 relaxation, 4 runs (68 atoms): from 13 s (18 k-points, 2 steps) to 79 s (18 k-points, 21 steps) on 16 vCPUs, summing to 2.5 min.", "r²SCAN+rVV10 single point with band energies, 2 runs (68 atoms, 18 k-points): 22 s (bands at 38 k-points) and 39 s (bands at 95 k-points) on 16 vCPUs (Intel Xeon).", "Together these used 67 vCPU-minutes."]}}